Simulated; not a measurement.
{"formula": "LaBiAl2O6", "space_group": "Imm2", "property": "relaxed structure and formation energy", "method": {"name": "r²SCAN", "program": "dft", "known_error": "On oxides and halides in our tests, it missed measured formation enthalpies by 0.07 eV per atom and volumes by 1% on average. Its competing phases and elements may have used any of our builds. Put on one zero, their energies agreed within 0.13 meV per atom in nine of ten, but about one magnetic run in fifty ended in another state."}, "notes": ["The values with spin–orbit coupling rest on a further run, with no atom moved. All the others leave it out. In our tests on four compounds of Pb, formation energies lay 0.12 eV per atom below measured enthalpies on average without the coupling, and 0.03 below with it.", "The hull is built from a list of measured and predicted phases of these elements, in the same method. Most of those were relaxed by a learned potential and then loosely by DFT, which in a few left the potential's cell as it was.", "Without spin–orbit coupling, which lowers free atoms of Tl, Pb, Bi and Po, the cohesive energy is too high.", "A label such as O1 counts that element's sites, in the structure's order.", "Our list of phases has no other structure of this formula, so none was compared.", "With spin–orbit coupling a gap in r²SCAN is usually too narrow, so it needn't be nearer the real one than the gap without."], "structure": {"cell": {"a": 5.377, "b": 7.542, "c": 5.423}, "sites": [["La", "2a", 0, 0, 0], ["Bi", "2b", 0, 0.5, 0.0525], ["Al", "4d", 0, 0.2464, 0.4907], ["O", "2a", 0, 0, 0.4446], ["O", "2b", 0, 0.5, 0.4931], ["O", "8e", 0.2455, 0.273, 0.2273]], "relaxed_in": "r²SCAN", "before_relaxation": {"source": "a calculated one, made by putting other elements into a structure from the Materials Project or the Crystallography Open Database and relaxing it with the learned potential PET-OMat", "space_group": "Cm", "cell": {"a": 7.637, "b": 7.604, "c": 5.394, "beta": 134.73}, "sites": [["La", "2a", 0, 0, 0], ["Bi", "2a", 0.476, 0, 0.9878], ["Al", "4b", 0.4999, 0.2499, 0.4978], ["O", "2a", 0.5584, 0, 0.5397], ["O", "2a", 0.944, 0, 0.4455], ["O", "4b", 0.2572, 0.214, 0.5069], ["O", "4b", 0.2583, 0.2193, 0.9989]]}}, "values": {"formation_energy_eV_per_atom": -2.933, "energy_above_hull_meV_per_atom": 34, "cohesive_energy_eV_per_atom": 5.98, "band_gap_eV": 3.91, "gap_is_direct": false, "least_direct_gap_eV": 4.03, "density_g_per_cm3": 7.52, "volume_Å3_per_atom": 11.0, "magnetic_order": "none", "formation_energy_with_spin_orbit_eV_per_atom": -2.886, "band_gap_with_spin_orbit_eV": 3.43, "least_direct_gap_with_spin_orbit_eV": 3.56, "dimensions_of_bonding": 3, "is_polar": true, "nearest_neighbours_Å": {"Al–O": 1.88, "Bi–O": 2.36, "La–O": 2.41}, "neighbours": {"La": "12 O at 2.41 to 3.01 Å [LaO₁₂ cuboctahedron]", "Bi": "12 O (5 at 2.36 to 2.39 and 7 at 2.75 to 3.04 Å) and 2 Al at 3.05 Å", "Al": "6 O (3 at 1.88, 1 at 1.91 and 2 at 1.96 Å) [AlO₆ octahedron, angles 84 to 94°]", "O1": "2 Al at 1.88 Å (165° apart), 2 La at 2.41 and 3.01 Å and 2 Bi at 2.75 Å", "O2": "2 Al at 1.91 Å (179° apart), 2 Bi at 2.39 and 3.03 Å and 2 La at 2.69 Å", "O3": "2 Al at 1.88 and 1.96 Å (169° apart), 2 Bi at 2.36 and 3.04 Å and 2 La at 2.64 and 2.74 Å"}, "shortest_distances_of_other_pairs_Å": {"La–Al": 3.25, "La–Bi": 3.62, "Al–Al": 3.72}, "lowest_mixture_of_other_formulas": [{"formula": "LaAlO3", "space_group": "R-3c", "share_of_atoms": 0.5, "formation_energy_eV_per_atom": -3.617, "structure_is_from": "the Materials Project"}, {"formula": "Bi2Al4O9", "space_group": "Pbam", "share_of_atoms": 0.375, "formation_energy_eV_per_atom": -2.661, "structure_is_from": "the Materials Project"}, {"formula": "Bi2O3", "space_group": "P2_1/c", "share_of_atoms": 0.125, "formation_energy_eV_per_atom": -1.284, "structure_is_from": "the Materials Project"}], "energy_above_that_mixture_meV_per_atom": 34}, "notes_on_the_results": {"notes": ["DFT reaches this structure both by itself and after a learned potential has taken the relaxation's first steps. No distortion of lower symmetry was looked for, except any that an order of spins or orbitals brings, so the crystal may be unstable against one.", "The crystal's relaxation began in space group Cm with 10 atoms in the primitive cell, and ended within 0.03 Å of the higher symmetry of space group Imm2.", "Through its 12 O, La shares faces with 6 Bi and 8 Al, and corners with 12 La. Through its 12 O, Bi shares faces with 6 La and 8 Al, and corners with 12 Bi. Through its 6 O, Al shares faces with 4 La and 4 Bi, and corners with 6 Al (Al–O–Al 165 to 179°).", "The formation energy is relative to double hcp La, rhombohedral Bi, fcc Al and O₂ molecules.", "No moments survive from a start with parallel spins.", "The band gap is indirect, from a point near k = (0.33, 0, 0.33) to the zone-boundary point k = (0.5, 0, 0.5). The least direct gap lies at the zone-boundary point k = (0.5, 0, 0.5). Here k is in the reciprocal axes of the conventional cell.", "Without spin–orbit coupling, a wide gap in r²SCAN of an oxide of Bi is typically within about 10% of the measured edge of absorption."]}, "run_times": {"relaxation_and_ground_state": ["r²SCAN single point, 3 runs (10 atoms): from 7 s (60 k-points) to 12 s (75 k-points, spin-polarised) on 4 vCPUs (AMD EPYC), summing to 30 s.", "r²SCAN relaxation, 2 runs (10 atoms): 14 s (60 k-points, 7 steps) and 18 s (75 k-points, 8 steps) on 4 vCPUs (AMD EPYC).", "r²SCAN relaxation (10 atoms, 7×7×7 k-mesh, 2 steps): 10 s on 16 vCPUs (AMD EPYC).", "r²SCAN single point with band energies, 2 runs (10 atoms, 75 k-points): 9 s (bands at 30 k-points) and 19 s (bands at 152 k-points) on 4 vCPUs (AMD EPYC).", "r²SCAN+SOC single point with band energies (10 atoms, 60 k-points, bands at 9 k-points): 20 s on 4 vCPUs (AMD EPYC).", "r²SCAN+SOC single point with band energies (10 atoms, 60 k-points, with a search for the band edges over many further k-points): 18 s on 16 vCPUs (AMD EPYC).", "Together these used 15 vCPU-minutes."]}}